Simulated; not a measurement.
{"film": "amorphous In–Ga–Zn oxide (In:Ga:Zn = 1:1:4)", "defect": "one added H", "method": "Plane-wave PAW DFT in VASP 6.6.1, with the potentials In_d, Ga_d_GW, Zn, O and H, at 450 eV, in a periodic amorphous cell of about 72 metal atoms, made self-consistent at the one k-point (¼, ¼, ¼). Each run begins with a rough one in PBEsol, which in a charged cell gives a BRMIX warning, as it starts from neutral atoms. Every run is a single point at a structure that r²SCAN relaxed in our DFT code, in a cell that a learned potential had quenched. A defect's structure is a minimum from a search about one site. It needn't be the lowest there, nor its charge the stable one. The cell has one defect for about 100 O, and a uniform background cancels any charge. Its O are matched to the perfect film's by the least movement, which also names any vacant site, and a distance from the defect is from the nearest of that site and its H. r²SCAN and LAK are meta-GGAs, and HSE06 is a screened hybrid. A quadrupole coupling, as NMR sees it, is C_Q = eQV_zz/h, where V_zz is the largest principal value in size of the electric field gradient at the nucleus, with the atoms at rest and no spin. η is that tensor's asymmetry, from 0 to 1, and near 1 the sign of C_Q means little. Q is 2.85783 for ²H, −25.58 for ¹⁷O, 772 for ¹¹⁵In, 107 for ⁷¹Ga and 122 for ⁶⁷Zn, in mb (Pyykkö, Mol. Phys. 116, 1328, 2018), the last good to 8%. The cores are frozen, so their polarisation is left out. The atoms described are any H, any hydroxyl's O, the nearest metal to any H on metal and, where electrons are trapped, the nearby metal or pair of metals whose spheres gain most s electrons in r²SCAN. Beside an H, those must also match the metals that hold the electrons in our DFT code. If that leaves no O or no metal, the most changed one is added, which is that within 4 Å whose 1s level the defect moves most, up or down. In, Ga and Zn count as bonded to O within 2.65, 2.35 and 2.5 Å, and to H within 2.45, 2.2 and 2.25, and H to O within 1.3.", "film's_making": "The film is modelled by 6 cubic, periodic and stoichiometric cells of 156 atoms, with no surface and no hydrogen of their own. A learned potential cooled each from a melt, at 10 K/ps from 1,900 to 700 K, at no pressure. 2 more of this film's cells were dropped for beginning to crystallise. r²SCAN relaxed the cells to zero pressure, though a cube keeps a shear stress of about 1 GPa, and aged them: it put a vacancy (neutral, and +2) or a proton at each O, or a hydride beside each metal atom, relaxed, undid that and relaxed again, and kept any form that was over 0.04 eV lower with no O–O or metal–metal bond. A wider search can still find lower ones. A sputtered or ALD film isn't made so, and its structure may differ.", "known_errors": "Against PySCF's r²SCAN with all electrons in 11 small molecules, the gradients at In, Ga and Zn were on average 10 to 12% too small with the usual potentials, and 2 to 4% with semicore ones, which free the next s and p shells. With either they were about 4% too small at O, and 3% too large at H. In four cells of amorphous InGaZnO₄, semicore potentials raised In's by 10%, Ga's by 9% and Zn's by 4%. No value here is corrected for that. In five defects' cells with the usual potentials, a cutoff of 600 eV or four k-points moved an element's in r²SCAN by under 1% on average. No larger cell was tried, and no second code has repeated a film.", "lab_check": "Against seven measured couplings of Zn, Ga and O in crystalline oxides and hydroxides, r²SCAN's median miss was 20%, which misses our bar of 15%, LAK's 20% and HSE06's 18%. r²SCAN's were 20 to 26% too small at three Ga, 43% at the one Zn, and up to 17% too large at three O. With semicore potentials, which we tried afterwards, its median miss was 18%. We found none at In or H, or in a film.", "series": "Quadrupole couplings: added H atoms in amorphous In–Ga–Zn oxide (In:Ga:Zn = 1:1:4)", "cell": {"name": "cell 6, site 108", "atoms_with_no_defect": "In12 Ga12 Zn48 O84", "side_Å": 12.51, "film's_density_g/cm³": 5.7}, "charge": "+1", "hydrogen_is": "a hydroxyl", "atoms_within_4_Å_of_the_defect_or_described_below,_by_their_numbers_in_this_cell,_xyz_in_Å": "H 156: 0.00 0.00 0.00; O 152: 0.07 -0.99 -0.02; O 101: -0.49 1.77 -0.11; Zn 28: -0.66 -1.43 -1.82; Ga 16: 1.36 -1.33 1.49; Zn 45: -1.46 -1.47 1.55; O 108: -2.40 0.14 1.28; In 9: -2.45 1.12 -0.53; O 153: 2.43 0.14 1.29; O 112: 0.04 -1.08 2.74; O 85: -2.15 -0.22 -2.03; Ga 23: 0.17 2.94 -1.42; Zn 29: -0.95 2.77 1.54; Zn 64: 1.91 1.74 2.19; Zn 46: 1.69 0.54 -3.00; O 145: 0.39 -1.11 -3.40; O 76: 0.17 2.10 3.03; O 146: 1.85 -3.04 1.04; O 81: 0.50 2.10 -3.03; O 89: 3.23 0.97 -1.86; O 125: -1.70 -3.09 -1.83", "about_this_form": ["The film doesn't go back once this defect is undone, so its changes include a lasting rearrangement."], "nuclei": [{"nucleus": "²H of atom 156", "is": "a hydroxyl's H", "neighbours_(and_how_many_O_each_metal_has)": "nearest O at 0.992 and 1.84 Å; its O has Zn at 1.99 Å (4 O), Ga at 2.01 Å (4 O), Zn at 2.25 Å (4 O)", "C_Q_MHz": {"r²SCAN": 0.216, "LAK": 0.214, "HSE06": 0.217}, "η": {"r²SCAN": 0.09, "LAK": 0.09, "HSE06": 0.09}}, {"nucleus": "¹⁷O of atom 152", "is": "a hydroxyl's O", "neighbours_(and_how_many_O_each_metal_has)": "Zn at 1.99 Å (4 O), Ga at 2.01 Å (4 O), Zn at 2.25 Å (4 O); H at 0.992 Å", "from_the_defect_Å": 0.99, "in_the_perfect_film": "Ga at 1.82 Å (4 O), Zn at 1.88 Å (4 O), Zn at 1.96 Å (4 O)", "moved_from_there_Å": 0.56, "in_the_perfect_film_in_r²SCAN": {"C_Q_MHz": 4.39, "η": 0.54}, "C_Q_MHz": {"r²SCAN": 4.99, "LAK": -5.05, "HSE06": 5.1}, "η": {"r²SCAN": 0.91, "LAK": 0.94, "HSE06": 0.89}}, {"nucleus": "⁶⁷Zn of atom 28", "is": "the most changed metal within 4 Å", "neighbours": "O at 1.92, 1.93, 1.97 and 1.99 Å; nearest metal Ga at 3.14 Å", "from_the_defect_Å": 2.4, "in_the_perfect_film": "O at 1.88, 1.90, 1.95 and 2.00 Å; nearest metal Ga at 3.10 Å", "moved_from_there_Å": 0.05, "in_the_perfect_film_in_r²SCAN": {"C_Q_MHz": -17.3, "η": 0.46}, "C_Q_MHz": {"r²SCAN": -9.8, "LAK": -10.0, "HSE06": -10.1}, "η": {"r²SCAN": 0.24, "LAK": 0.25, "HSE06": 0.21}}], "other_atoms_within_4_Å": {"columns": "the atom (and its neighbours), its distance from the defect in Å, C_Q in MHz in the perfect film in r²SCAN, the same here in r²SCAN, LAK and HSE06, and η here in r²SCAN", "rows": ["O 101 (InGaZn, was InGaZn2) 1.84 3.64 2.46 2.30 2.55 0.65", "Ga 16 (4 O) 2.41 14.6 28.0 28.6 29.3 0.17", "Zn 45 (4 O) 2.59 20.8 36.6 37.4 37.3 0.17", "O 108 (InZn2) 2.72 -2.83 3.76 3.40 4.00 0.80", "In 9 (4 O) 2.75 280 212 209 225 0.58", "O 153 (InGaZn) 2.76 5.44 5.50 5.15 5.69 0.31", "O 112 (InGaZn, was InGa2Zn) 2.95 2.49 4.36 4.14 4.51 0.68", "O 85 (InGaZn) 2.96 5.06 4.75 4.35 5.01 0.53", "Ga 23 (4 O) 3.27 11.2 6.7 6.7 7.1 0.87", "Zn 29 (4 O) 3.31 -18.6 -12.8 -13.0 -13.5 0.55", "Zn 64 (4 O) 3.39 21.6 33.5 34.3 34.1 0.20", "Zn 46 (4 O) 3.48 14.9 20.9 21.4 21.3 0.49", "O 145 (GaZn3) 3.60 3.35 3.44 3.26 3.56 0.90", "O 76 (In2Zn2) 3.69 -2.42 -1.96 -1.84 -2.05 0.66", "O 146 (Ga2Zn) 3.71 5.77 5.92 5.48 6.12 0.13", "O 81 (GaZn2) 3.73 4.74 4.40 4.07 4.60 0.10", "O 89 (In2Zn2) 3.86 -2.45 -1.66 -1.55 -1.76 0.88", "O 125 (GaZn3) 3.98 -2.34 1.82 1.78 1.84 0.98"]}, "run_times": ["r²SCAN ground state, with core levels and field gradients, in VASP, 2 runs (156 to 157 atoms): 356 to 728 s each on 16 vCPUs (AMD EPYC, Intel Xeon).", "LAK ground state, with core levels and field gradients, in VASP (157 atoms): 897 s on 16 vCPUs (AMD EPYC).", "HSE06 ground state, with core levels and field gradients, in VASP (157 atoms): 2,410 s on 16 vCPUs (AMD EPYC)."]}